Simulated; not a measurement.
{"formula": "MgNiCu", "space_group": "Imma", "property": "plasma frequency and Fermi velocity", "method": {"name": "r²SCAN", "program": "The DFT code and BoltzTraP2 26.3.1", "known_error": "In our tests on 28 metals, its plasma frequencies missed the measured ones by 13% in the median and were mostly too high, most of all in the magnets Fe and FeSn, at 1.7 and 2.6 times the measured."}, "notes": ["BoltzTraP2 interpolated the bands from 1000 irreducible k-points. The sums over the Fermi surface are at 300 K, without spin–orbit coupling. The plasma frequency is Drude's, unscreened. All electrons are taken to have one mean free path λ, which isn't calculated. Correlations that make electrons heavier are left out."], "values": {"plasma_frequency_eV": 5.26, "rms_fermi_velocity_1e5_m_per_s": 5.24, "resistivity_times_mean_free_path_1e-16_ohm_m2": 9.59, "lowest_plasma_frequency_eV": 4.93, "highest_plasma_frequency_eV": 5.54, "resistivity_times_mean_free_path_along_best_axis_1e-16_ohm_m2": 8.64, "resistivity_times_mean_free_path_along_worst_axis_1e-16_ohm_m2": 10.8}, "structure": {"cell": {"a": 4.813, "b": 4.893, "c": 6.819}, "sites": [["Mg", "4e", 0, 0.25, 0.6277], ["Ni", "4a", 0, 0, 0], ["Cu", "4c", 0.25, 0.25, 0.25]], "relaxed_in": "r²SCAN", "starting_structure": "a calculated one from the Alexandria database"}, "ground_state": {"method": "r²SCAN", "program": "dft", "energy_above_hull_meV_per_atom": 14, "magnetic_order": "none"}, "notes_on_the_results": {"notes": ["The plasma frequency is 5.54 eV along c, 5.31 along a and 4.93 along b, with a root mean square of 5.26. On their own k-mesh, these sums have 0.52 states per eV and atom at the Fermi level.", "The resistivity times λ is 8.64 × 10⁻¹⁶ Ω m² along c, 9.59 along a and 10.8 along b, with a harmonic mean of 9.59."]}, "run_times": {"this_property": ["r²SCAN single point with band energies, 3 runs (6 atoms, 8×8×8 k-mesh): from 21 s (bands at 171 k-points) to 29 s (bands at 320 k-points) on 4 vCPUs (AMD EPYC), summing to 71 s.", "r²SCAN single point with band energies, 2 runs (6 atoms, 8×8×8 k-mesh): 8 s (bands at 428 k-points) and 13 s (bands at 1,000 k-points) on 16 vCPUs (AMD EPYC).", "BoltzTraP2, band interpolation and Boltzmann transport, 3 runs (6 atoms, 5 bands): from 9 s (171 irreducible k-points) to 10 s (1,000 irreducible k-points) on 4 vCPUs, summing to 28 s.", "Together these used 12 vCPU-minutes."]}}